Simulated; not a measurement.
{"formula": "TmCrTeO6", "space_group": "P-31c", "property": "electric field gradients and quadrupole couplings", "method": {"name": "r²SCAN+U (U = 1 eV on Cr)", "program": "our DFT code", "known_error": "In our tests on 74 crystals, none a known magnet or with a U, 83 quadrupole couplings lay typically 10% from the measured ones, but small ones can be far off, and in four salts with nearly degenerate d orbitals Fe's Mössbauer splittings were mostly 1.6 to 3 times too large."}, "notes": ["The gradients are for atoms at rest. Vzz is the tensor's principal value of largest size. A coupling is the size of eQVzz/h, for the isotope's tabulated quadrupole moment Q (Stone, IAEA, INDC(NDS)-0833, 2021).", "Spin–orbit coupling is left out, which can move the gradients at and beside Te. In our tests it moved some heavy elements' by next to nothing, and Bi's in Bi₂Se₃ by over half.", "The gradients are those of the magnetic state, whose order, uneven filling of the orbitals or slight distortion can give a site a gradient or an asymmetry that the structure's symmetry forbids. Where it makes a site's atoms differ, the largest is given. An NQR line leaves out the hyperfine field of that order, which would split it.", "Any hyperfine field from the 4f moments of Tm is left out.", "The remaining notes are on the crystal's structure and ground state.", "Tm is calculated as trivalent, with its 4f electrons held in the core, so their moment and levels are left out. Its PAW file is pslibrary's, regenerated with an added f projector that was set by agreement with VASP.", "Tm's empty 4f level may really lie below the conduction band, and narrow the gap.", "In our tests on oxides, the gap in r²SCAN with a U missed measured ones by 0.5 eV on average, and was about as often too wide as too narrow.", "The ground state's values with spin–orbit coupling are our DFT code's without it, plus the changes that VASP finds in r²SCAN+U, since our DFT code can't add it with our PAW files that hold 4f electrons in the core.", "r²SCAN+U can choose the wrong magnetic order, or give one to a crystal that really has none."], "caution": "The crystal's structure or ground state is in some doubt; see the notes after the results.", "values": {"sites": {"Tm": {"Vzz_1e21_V_per_m2": null}, "Cr": {"Vzz_1e21_V_per_m2": 0.86, "asymmetry": 0.02, "isotope": "53Cr", "quadrupole_coupling_size_MHz": 3.11, "highest_NQR_line_MHz": 1.56}, "Te": {"Vzz_1e21_V_per_m2": 3.08, "asymmetry": 0.03}, "O": {"Vzz_1e21_V_per_m2": 9.78, "asymmetry": 0.76, "Vzz_axis": "towards a neighbouring Te", "isotope": "17O", "quadrupole_coupling_size_MHz": 6.05, "highest_NQR_line_MHz": 1.67}}}, "structure": {"cell": {"a": 5.102, "c": 9.535}, "sites": [["Tm", "2b", 0, 0, 0], ["Cr", "2c", "1/3", "2/3", 0.25], ["Te", "2d", "2/3", "1/3", 0.25], ["O", "12i", 0.009, 0.3621, 0.6384]], "relaxed_in": "r²SCAN+U (U = 1 eV on Cr)", "starting_structure": "a calculated one from the Materials Project"}, "ground_state": {"method": "r²SCAN+U", "program": "our DFT code", "energy_above_hull_meV_per_atom": 0, "magnetic_order_without_4f_moments": "antiferromagnetic"}, "notes_on_the_results": {"notes": ["In 10²¹ V/m², Vzz comes out as −5.85 (asymmetry 0.00) at Tm. That isn't given as a value, since the 4f electrons are frozen as a round shell, which leaves out their own gradient.", "By Löwdin's projections, O's p orbital along the axis of Vzz holds 1.52 electrons, and the two across it 1.77 each on average. These counts move charge from anions to cations, so they compare only between sites with like neighbours, and to about 0.03 electron. In our tests such counts followed large changes of a gradient, but not always those of about 10%.", "The remaining notes are on the crystal's structure and ground state.", "Learned potentials relaxed some other structures of this formula and put them higher, and DFT didn't calculate them, so one may still be lower."]}, "run_times": {"this_property": ["Our DFT code, r²SCAN+U single point with electric field gradients (36 atoms, 128 k-points, spin-polarised): 48 s on 16 vCPUs (AMD EPYC).", "Our DFT code, r²SCAN+U single point (36 atoms, 128 k-points, spin-polarised): 63 s on 16 vCPUs (AMD EPYC).", "Together these used 30 vCPU-minutes."]}}